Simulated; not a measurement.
{"material": "amorphous TaYO₄ on 4H-SiC", "family": "amorphous insulators on GaN and silicon carbide", "design": {"channel": "4H-SiC", "host": "Y", "guest": "Ta", "share": 0.5, "nitrogen": 0}, "what": "one periodic stack of amorphous TaYO₄ and 4H-SiC(0001), with two interfaces", "formula": "Ta15Y15C120H24O72Si120", "method": "Quenched from the melt with the learned potential PET-MAD, and partly relaxed in r²SCAN with the channel's inner planes held. The barriers use this stack's line-up, HSE06 edges for the channel, and dielectric-dependent PBE0 edges for the vibrating glass. The channel is two mirrored halves, whose backs are capped with hydrogen and face each other across a gap.", "check_against_measurements": {"summary": "Barriers for holes were compared with 18 photoemission values from three groups, mostly of simple oxides on GaN. A change of insulator within one group's values was 0.63 eV off, against 1.03 eV for predicting no change, but among the metal oxides alone it was hardly better than predicting no change. Barriers for electrons failed the same check (1.6 eV off, no better than no change), and oxynitrides, the interface's own dipole and the other properties are unchecked.", "properties": {"barrier for holes": {"bar": "missed, with an error in a change of 0.63 eV, where 0.5 was allowed and predicting no change gives 1.03", "least_change_taken_as_resolved": "0.65 eV"}}, "failed": {"barrier for electrons": "an error in a change of 1.63 eV, against a bar of 0.50 and 1.60 for predicting no change"}}, "known_limit": "Against 12 measured cases on GaN and SiC, ten of this method's conduction edges were within about 0.8 eV, as often high as low. MgO's was about 3 eV too low, and that of an oxide of Al and Ti 1.5 eV too high. So a change in the barrier for electrons between insulators was no better than predicting none.", "caveats": ["By our own rule, a cell is partly crystallised if its cations' strongest Bragg peak is over half a perfect crystal's. Glassy ones have 0.15 to 0.4 of it, and some lie between.", "The hybrid's gaps of these glasses can miss those of real films by about 2 eV either way. Silica's is 9.9 eV against a measured 8.9 (Afanas'ev and Stesmans, 2000), and MgO's barriers on GaN are 2.3 eV for holes and 0.1 for electrons, against a measured 1.2 and 2.8 (Supardan and colleagues, 2019)."], "quench_ps": 13.8, "partly_crystallised": false, "strongest_bragg_peak_of_the_cations": 0.288, "barriers_ev": {"electrons": 0.83, "holes": 1.965}, "r2scan_gap_at_one_k_point_ev": 2.438, "largest_force_left_ev_angstrom": 0.044, "structure_from_learned_potential": {"lattice_angstrom": [[9.228, 5.328, 0.0], [-9.228, 5.328, 0.0], [0.0, 0.0, 43.867]], "sites_fractional": [["Si", 0.0021, 0.5045, 0.6252], ["Si", 0.1675, 0.8347, 0.6241], ["Si", 0.0026, 0.0044, 0.6241], ["Si", 0.167, 0.3335, 0.6245], ["Si", 0.3377, 0.6714, 0.6252], ["Si", 0.3351, 0.169, 0.6234], ["Si", 0.5046, 0.5079, 0.6248], ["Si", 0.6723, 0.8395, 0.6224], ["Si", 0.4997, 0.0023, 0.6228], ["Si", 0.6668, 0.3347, 0.6271], ["Si", 0.8373, 0.6685, 0.6264], ["Si", 0.837, 0.1704, 0.625], ["C", 0.1702, 0.6696, 0.6109], ["C", 0.3329, 0.0012, 0.6095], ["C", 0.1685, 0.169, 0.6097], ["C", 0.3341, 0.5029, 0.6111], ["C", 0.5021, 0.8352, 0.6096], ["C", 0.502, 0.3375, 0.6112], ["C", 0.6728, 0.6715, 0.6105], ["C", 0.838, 0.0053, 0.6097], ["C", 0.6691, 0.1695, 0.6111], ["C", 0.8341, 0.5013, 0.6114], ["C", 0.0013, 0.8358, 0.6108], ["C", 0.0021, 0.3376, 0.6109], ["Si", 0.1673, 0.667, 0.5674], ["Si", 0.3329, 1.0, 0.5668], ["Si", 0.1669, 0.1671, 0.567], ["Si", 0.3333, 0.5005, 0.5676], ["Si", 0.4999, 0.8332, 0.5669], ["Si", 0.5006, 0.3342, 0.5677], ["Si", 0.6681, 0.6672, 0.5674], ["Si", 0.8343, 0.0011, 0.5669], ["Si", 0.6675, 0.1677, 0.5677], ["Si", 0.8331, 0.4999, 0.568], ["Si", 0.9998, 0.8335, 0.5675], ["Si", 0.0001, 0.3342, 0.5675], ["C", 0.1667, 0.5, 0.5531], ["C", 0.3333, 0.8333, 0.5531], ["C", 0.1667, 1.0, 0.5531], ["C", 0.3333, 0.3333, 0.5531], ["C", 0.5, 0.6667, 0.5531], ["C", 0.5, 0.1667, 0.5531], ["C", 0.6667, 0.5, 0.5531], ["C", 0.8333, 0.8333, 0.5531], ["C", 0.6667, 1.0, 0.5531], ["C", 0.8333, 0.3333, 0.5531], ["C", 0.0, 0.6667, 0.5531], ["C", 0.0, 0.1667, 0.5531], ["Si", 0.1667, 0.5, 0.5099], ["Si", 0.3333, 0.8333, 0.5099], ["Si", 0.1667, 1.0, 0.5099], ["Si", 0.3333, 0.3333, 0.5099], ["Si", 0.5, 0.6667, 0.5099], ["Si", 0.5, 0.1667, 0.5099], ["Si", 0.6667, 0.5, 0.5099], ["Si", 0.8333, 0.8333, 0.5099], ["Si", 0.6667, 1.0, 0.5099], ["Si", 0.8333, 0.3333, 0.5099], ["Si", 0.0, 0.6667, 0.5099], ["Si", 0.0, 0.1667, 0.5099], ["C", 0.1667, 0.6667, 0.4955], ["C", 0.3333, 0.0, 0.4955], ["C", 0.1667, 0.1667, 0.4955], ["C", 0.3333, 0.5, 0.4955], ["C", 0.5, 0.8333, 0.4955], ["C", 0.5, 0.3333, 0.4955], ["C", 0.6667, 0.6667, 0.4955], ["C", 0.8333, 0.0, 0.4955], ["C", 0.6667, 0.1667, 0.4955], ["C", 0.8333, 0.5, 0.4955], ["C", 0.0, 0.8333, 0.4955], ["C", 0.0, 0.3333, 0.4955], ["Si", 0.1667, 0.6667, 0.4525], ["Si", 0.3333, 0.0, 0.4525], ["Si", 0.1667, 0.1667, 0.4525], ["Si", 0.3333, 0.5, 0.4525], ["Si", 0.5, 0.8333, 0.4525], ["Si", 0.5, 0.3333, 0.4525], ["Si", 0.6667, 0.6667, 0.4525], ["Si", 0.8333, 0.0, 0.4525], ["Si", 0.6667, 0.1667, 0.4525], ["Si", 0.8333, 0.5, 0.4525], ["Si", 0.0, 0.8333, 0.4525], ["Si", 0.0, 0.3333, 0.4525], ["C", 1.0, 0.5, 0.4383], ["C", 0.1667, 0.8333, 0.4383], ["C", 0.0, 0.0, 0.4383], ["C", 0.1667, 0.3333, 0.4383], ["C", 0.3333, 0.6667, 0.4383], ["C", 0.3333, 0.1667, 0.4383], ["C", 0.5, 0.5, 0.4383], ["C", 0.6667, 0.8333, 0.4383], ["C", 0.5, 1.0, 0.4383], ["C", 0.6667, 0.3333, 0.4383], ["C", 0.8333, 0.6667, 0.4383], ["C", 0.8333, 0.1667, 0.4383], ["Si", 1.0, 0.5, 0.3951], ["Si", 0.1667, 0.8333, 0.3951], ["Si", 0.0, 0.0, 0.3951], ["Si", 0.1667, 0.3333, 0.3951], ["Si", 0.3333, 0.6667, 0.3951], ["Si", 0.3333, 0.1667, 0.3951], ["Si", 0.5, 0.5, 0.3951], ["Si", 0.6667, 0.8333, 0.3951], ["Si", 0.5, 1.0, 0.3951], ["Si", 0.6667, 0.3333, 0.3951], ["Si", 0.8333, 0.6667, 0.3951], ["Si", 0.8333, 0.1667, 0.3951], ["C", 0.1667, 0.6667, 0.3807], ["C", 0.3333, 0.0, 0.3807], ["C", 0.1667, 0.1667, 0.3807], ["C", 0.3333, 0.5, 0.3807], ["C", 0.5, 0.8333, 0.3807], ["C", 0.5, 0.3333, 0.3807], ["C", 0.6667, 0.6667, 0.3807], ["C", 0.8333, 0.0, 0.3807], ["C", 0.6667, 0.1667, 0.3807], ["C", 0.8333, 0.5, 0.3807], ["C", 0.0, 0.8333, 0.3807], ["C", 0.0, 0.3333, 0.3807], ["H", 0.1667, 0.6667, 0.3564], ["H", 0.3333, 0.0, 0.3564], ["H", 0.1667, 0.1667, 0.3564], ["H", 0.3333, 0.5, 0.3564], ["H", 0.5, 0.8333, 0.3564], ["H", 0.5, 0.3333, 0.3564], ["H", 0.6667, 0.6667, 0.3564], ["H", 0.8333, 0.0, 0.3564], ["H", 0.6667, 0.1667, 0.3564], ["H", 0.8333, 0.5, 0.3564], ["H", 0.0, 0.8333, 0.3564], ["H", 0.0, 0.3333, 0.3564], ["Si", 0.9979, 0.498, 0.002], ["Si", 0.1654, 0.8361, 0.9994], ["Si", 0.9919, 0.9984, 0.9969], ["Si", 0.1619, 0.3357, 0.0002], ["Si", 0.3302, 0.6678, 0.0025], ["Si", 0.3305, 0.1661, 0.9996], ["Si", 0.4951, 0.5015, 0.9994], ["Si", 0.6619, 0.8321, 0.9995], ["Si", 0.4968, 0.997, 0.9991], ["Si", 0.6621, 0.336, 0.9981], ["Si", 0.833, 0.6678, 0.9991], ["Si", 0.8277, 0.1654, 0.9992], ["C", 0.1636, 0.6684, 0.0148], ["C", 0.3326, 0.0007, 0.014], ["C", 0.1619, 0.1662, 0.0122], ["C", 0.3288, 0.5002, 0.0149], ["C", 0.498, 0.8334, 0.0147], ["C", 0.4958, 0.3339, 0.0138], ["C", 0.6651, 0.667, 0.0135], ["C", 0.8284, 0.9983, 0.0137], ["C", 0.6612, 0.167, 0.0129], ["C", 0.8309, 0.4999, 0.0139], ["C", 0.9985, 0.8358, 0.0132], ["C", 0.9957, 0.3311, 0.0152], ["Si", 0.166, 0.6673, 0.0578], ["Si", 0.3336, 0.0005, 0.0572], ["Si", 0.1655, 0.1662, 0.0565], ["Si", 0.3326, 0.4997, 0.0577], ["Si", 0.5003, 0.8339, 0.0577], ["Si", 0.4994, 0.3333, 0.0569], ["Si", 0.6668, 0.6669, 0.0569], ["Si", 0.8327, 0.9994, 0.0568], ["Si", 0.6654, 0.1668, 0.0566], ["Si", 0.8325, 0.4998, 0.0572], ["Si", 0.9997, 0.8341, 0.0567], ["Si", 0.9992, 0.3325, 0.0577], ["C", 0.1667, 0.5, 0.0716], ["C", 0.3333, 0.8333, 0.0716], ["C", 0.1667, 1.0, 0.0716], ["C", 0.3333, 0.3333, 0.0716], ["C", 0.5, 0.6667, 0.0716], ["C", 0.5, 0.1667, 0.0716], ["C", 0.6667, 0.5, 0.0716], ["C", 0.8333, 0.8333, 0.0716], ["C", 0.6667, 1.0, 0.0716], ["C", 0.8333, 0.3333, 0.0716], ["C", 0.0, 0.6667, 0.0716], ["C", 0.0, 0.1667, 0.0716], ["Si", 0.1667, 0.5, 0.1148], ["Si", 0.3333, 0.8333, 0.1148], ["Si", 0.1667, 1.0, 0.1148], ["Si", 0.3333, 0.3333, 0.1148], ["Si", 0.5, 0.6667, 0.1148], ["Si", 0.5, 0.1667, 0.1148], ["Si", 0.6667, 0.5, 0.1148], ["Si", 0.8333, 0.8333, 0.1148], ["Si", 0.6667, 1.0, 0.1148], ["Si", 0.8333, 0.3333, 0.1148], ["Si", 0.0, 0.6667, 0.1148], ["Si", 0.0, 0.1667, 0.1148], ["C", 0.1667, 0.6667, 0.1292], ["C", 0.3333, 0.0, 0.1292], ["C", 0.1667, 0.1667, 0.1292], ["C", 0.3333, 0.5, 0.1292], ["C", 0.5, 0.8333, 0.1292], ["C", 0.5, 0.3333, 0.1292], ["C", 0.6667, 0.6667, 0.1292], ["C", 0.8333, 0.0, 0.1292], ["C", 0.6667, 0.1667, 0.1292], ["C", 0.8333, 0.5, 0.1292], ["C", 0.0, 0.8333, 0.1292], ["C", 0.0, 0.3333, 0.1292], ["Si", 0.1667, 0.6667, 0.1722], ["Si", 0.3333, 0.0, 0.1722], ["Si", 0.1667, 0.1667, 0.1722], ["Si", 0.3333, 0.5, 0.1722], ["Si", 0.5, 0.8333, 0.1722], ["Si", 0.5, 0.3333, 0.1722], ["Si", 0.6667, 0.6667, 0.1722], ["Si", 0.8333, 0.0, 0.1722], ["Si", 0.6667, 0.1667, 0.1722], ["Si", 0.8333, 0.5, 0.1722], ["Si", 0.0, 0.8333, 0.1722], ["Si", 0.0, 0.3333, 0.1722], ["C", 1.0, 0.5, 0.1864], ["C", 0.1667, 0.8333, 0.1864], ["C", 0.0, 0.0, 0.1864], ["C", 0.1667, 0.3333, 0.1864], ["C", 0.3333, 0.6667, 0.1864], ["C", 0.3333, 0.1667, 0.1864], ["C", 0.5, 0.5, 0.1864], ["C", 0.6667, 0.8333, 0.1864], ["C", 0.5, 1.0, 0.1864], ["C", 0.6667, 0.3333, 0.1864], ["C", 0.8333, 0.6667, 0.1864], ["C", 0.8333, 0.1667, 0.1864], ["Si", 1.0, 0.5, 0.2296], ["Si", 0.1667, 0.8333, 0.2296], ["Si", 0.0, 0.0, 0.2296], ["Si", 0.1667, 0.3333, 0.2296], ["Si", 0.3333, 0.6667, 0.2296], ["Si", 0.3333, 0.1667, 0.2296], ["Si", 0.5, 0.5, 0.2296], ["Si", 0.6667, 0.8333, 0.2296], ["Si", 0.5, 1.0, 0.2296], ["Si", 0.6667, 0.3333, 0.2296], ["Si", 0.8333, 0.6667, 0.2296], ["Si", 0.8333, 0.1667, 0.2296], ["C", 0.1667, 0.6667, 0.244], ["C", 0.3333, 0.0, 0.244], ["C", 0.1667, 0.1667, 0.244], ["C", 0.3333, 0.5, 0.244], ["C", 0.5, 0.8333, 0.244], ["C", 0.5, 0.3333, 0.244], ["C", 0.6667, 0.6667, 0.244], ["C", 0.8333, 0.0, 0.244], ["C", 0.6667, 0.1667, 0.244], ["C", 0.8333, 0.5, 0.244], ["C", 0.0, 0.8333, 0.244], ["C", 0.0, 0.3333, 0.244], ["H", 0.1667, 0.6667, 0.2684], ["H", 0.3333, 0.0, 0.2684], ["H", 0.1667, 0.1667, 0.2684], ["H", 0.3333, 0.5, 0.2684], ["H", 0.5, 0.8333, 0.2684], ["H", 0.5, 0.3333, 0.2684], ["H", 0.6667, 0.6667, 0.2684], ["H", 0.8333, 0.0, 0.2684], ["H", 0.6667, 0.1667, 0.2684], ["H", 0.8333, 0.5, 0.2684], ["H", 0.0, 0.8333, 0.2684], ["H", 0.0, 0.3333, 0.2684], ["O", 0.1329, 0.3793, 0.9052], ["O", 0.4815, 0.5034, 0.9631], ["O", 0.0836, 0.6072, 0.9142], ["O", 0.677, 0.8591, 0.6601], ["Y", 0.6736, 0.6042, 0.7014], ["O", 0.391, 0.3894, 0.884], ["O", 0.6437, 0.8253, 0.9615], ["Ta", 0.5306, 0.8573, 0.6845], ["O", 0.9377, 0.3695, 0.7749], ["O", 0.543, 0.728, 0.7127], ["Y", 0.8104, 0.8004, 0.925], ["O", 0.4883, 0.9901, 0.6599], ["O", 0.4136, 0.8868, 0.8312], ["O", 0.1622, 0.3219, 0.6617], ["O", 0.4377, 0.8898, 0.7663], ["O", 0.9018, 0.286, 0.8397], ["O", 0.3899, 0.8854, 0.9084], ["Ta", 0.0471, 0.6543, 0.8716], ["O", 0.2061, 0.9823, 0.9004], ["O", 0.6756, 0.5364, 0.9064], ["O", 0.5814, 0.0045, 0.7129], ["Y", 0.6085, 0.8585, 0.8466], ["O", 0.6223, 0.8323, 0.9024], ["O", 0.4428, 0.3977, 0.8132], ["O", 0.0118, 0.4977, 0.9645], ["O", 0.1283, 0.1227, 0.7122], ["O", 0.6573, 0.3263, 0.6637], ["O", 0.476, 0.1617, 0.9126], ["O", 0.4823, 0.9706, 0.9612], ["O", 0.772, 0.0763, 0.7912], ["Ta", 0.0083, 0.6429, 0.6957], ["O", 0.8789, 0.8766, 0.7716], ["O", 0.842, 0.031, 0.7196], ["O", 0.3571, 0.6195, 0.913], ["O", 0.1568, 0.8316, 0.6622], ["Ta", 0.9468, 0.2183, 0.8048], ["O", 0.0356, 0.8284, 0.712], ["O", 0.1898, 0.5991, 0.8617], ["O", 0.8464, 0.6674, 0.6639], ["Y", 0.3267, 0.4736, 0.6937], ["Y", 0.9665, 0.1689, 0.9287], ["O", 0.6448, 0.0689, 0.8652], ["Y", 0.5389, 0.2035, 0.7039], ["O", 0.7521, 0.5554, 0.8084], ["O", 0.0216, 0.0979, 0.8199], ["O", 0.3554, 0.6863, 0.6638], ["O", 0.1817, 0.8525, 0.9622], ["O", 0.1917, 0.3636, 0.8391], ["Ta", 0.7444, 0.7251, 0.7952], ["O", 0.1543, 0.3504, 0.9622], ["O", 0.5924, 0.7648, 0.7946], ["O", 0.116, 0.8038, 0.8438], ["Ta", 0.1722, 0.5183, 0.9364], ["O", 0.8651, 0.496, 0.8619], ["O", 0.7845, 0.7941, 0.8378], ["O", 0.8349, 0.5311, 0.716], ["O", 0.129, 0.3058, 0.7809], ["Y", 0.842, 0.5032, 0.931], ["O", 0.262, 0.1125, 0.8437], ["Y", 0.6155, 0.5037, 0.8564], ["O", 0.6619, 0.3547, 0.9612], ["O", 0.0593, 0.3362, 0.7165], ["Ta", 0.4899, 0.8103, 0.9318], ["O", 0.674, 0.5996, 0.7556], ["O", 0.9744, 0.9948, 0.9596], ["O", 0.3268, 0.67, 0.9643], ["Ta", 0.3005, 0.8097, 0.7953], ["Ta", 0.1793, 0.0031, 0.6878], ["O", 0.4742, 0.3933, 0.7104], ["Y", 0.411, 0.0487, 0.8662], ["O", 0.8415, 0.6715, 0.9618], ["Ta", 0.1361, 0.4635, 0.7552], ["Y", 0.1032, 0.9812, 0.7564], ["Y", 0.4794, 0.3626, 0.9286], ["Ta", 0.9774, 0.1607, 0.6941], ["O", 0.012, 0.5259, 0.6626], ["O", 0.8314, 0.2997, 0.9073], ["O", 0.6012, 0.2942, 0.7507], ["Y", 0.0257, 0.9439, 0.8615], ["O", 0.3145, 0.0351, 0.7169], ["O", 0.2736, 0.1738, 0.7781], ["O", 0.3249, 0.1471, 0.6608], ["O", 0.8547, 0.1695, 0.6622], ["O", 0.5123, 0.5333, 0.6613], ["Ta", 0.2946, 0.4942, 0.871], ["Y", 0.4565, 0.3891, 0.7604], ["O", 0.0126, 0.0174, 0.662], ["O", 0.2102, 0.6087, 0.7864], ["Y", 0.6522, 0.9232, 0.7543], ["O", 0.1629, 0.8538, 0.7823], ["O", 0.9485, 0.7423, 0.8939], ["Y", 0.7946, 0.4634, 0.7666], ["O", 0.92, 0.0002, 0.8963], ["O", 0.593, 0.2837, 0.8567], ["O", 0.1137, 0.6031, 0.7248], ["Ta", 0.2531, 0.2424, 0.8171], ["O", 0.8277, 0.1652, 0.9628], ["Ta", 0.3198, 0.0004, 0.9335], ["O", 0.3185, 0.4924, 0.7436], ["O", 0.4745, 0.6272, 0.8535], ["O", 0.3312, 0.1568, 0.9615], ["Ta", 0.7602, 0.2717, 0.8682]]}, "structure_after_r2scan": {"lattice_angstrom": [[9.228, 5.328, 0.0], [-9.228, 5.328, 0.0], [0.0, 0.0, 43.867]], "sites_fractional": [["Si", 0.0011, 0.5015, 0.6251], ["Si", 0.1667, 0.832, 0.6239], ["Si", 0.0009, 0.0017, 0.6241], ["Si", 0.1661, 0.3308, 0.6249], ["Si", 0.3358, 0.6686, 0.6252], ["Si", 0.3339, 0.1657, 0.6236], ["Si", 0.5027, 0.5047, 0.625], ["Si", 0.6712, 0.8373, 0.623], ["Si", 0.5003, 0.0007, 0.6235], ["Si", 0.6656, 0.3329, 0.6273], ["Si", 0.8364, 0.666, 0.6264], ["Si", 0.8362, 0.1684, 0.6252], ["C", 0.169, 0.6672, 0.6108], ["C", 0.3333, 0.999, 0.6098], ["C", 0.1677, 0.1665, 0.6099], ["C", 0.333, 0.5006, 0.6112], ["C", 0.5013, 0.8333, 0.61], ["C", 0.5005, 0.335, 0.6114], ["C", 0.6713, 0.6693, 0.6109], ["C", 0.8364, 0.0029, 0.6099], ["C", 0.6685, 0.168, 0.6113], ["C", 0.8333, 0.4991, 0.6114], ["C", 0.0006, 0.8338, 0.6109], ["C", 0.0014, 0.3352, 0.6109], ["Si", 0.1672, 0.6666, 0.5674], ["Si", 0.3331, 0.9996, 0.567], ["Si", 0.1668, 0.1666, 0.5671], ["Si", 0.3329, 0.5, 0.5677], ["Si", 0.4998, 0.8329, 0.567], ["Si", 0.5002, 0.3337, 0.5679], ["Si", 0.6679, 0.6669, 0.5676], ["Si", 0.834, 0.0007, 0.567], ["Si", 0.6674, 0.1674, 0.5678], ["Si", 0.8328, 0.4994, 0.568], ["Si", 0.9997, 0.8332, 0.5675], ["Si", 0.9999, 0.3337, 0.5676], ["C", 0.1667, 0.5, 0.5531], ["C", 0.3333, 0.8333, 0.5531], ["C", 0.1667, 1.0, 0.5531], ["C", 0.3333, 0.3333, 0.5531], ["C", 0.5, 0.6667, 0.5531], ["C", 0.5, 0.1667, 0.5531], ["C", 0.6667, 0.5, 0.5531], ["C", 0.8333, 0.8333, 0.5531], ["C", 0.6667, 1.0, 0.5531], ["C", 0.8333, 0.3333, 0.5531], ["C", 0.0, 0.6667, 0.5531], ["C", 0.0, 0.1667, 0.5531], ["Si", 0.1667, 0.5, 0.5099], ["Si", 0.3333, 0.8333, 0.5099], ["Si", 0.1667, 1.0, 0.5099], ["Si", 0.3333, 0.3333, 0.5099], ["Si", 0.5, 0.6667, 0.5099], ["Si", 0.5, 0.1667, 0.5099], ["Si", 0.6667, 0.5, 0.5099], ["Si", 0.8333, 0.8333, 0.5099], ["Si", 0.6667, 1.0, 0.5099], ["Si", 0.8333, 0.3333, 0.5099], ["Si", 0.0, 0.6667, 0.5099], ["Si", 0.0, 0.1667, 0.5099], ["C", 0.1667, 0.6667, 0.4955], ["C", 0.3333, 0.0, 0.4955], ["C", 0.1667, 0.1667, 0.4955], ["C", 0.3333, 0.5, 0.4955], ["C", 0.5, 0.8333, 0.4955], ["C", 0.5, 0.3333, 0.4955], ["C", 0.6667, 0.6667, 0.4955], ["C", 0.8333, 0.0, 0.4955], ["C", 0.6667, 0.1667, 0.4955], ["C", 0.8333, 0.5, 0.4955], ["C", 0.0, 0.8333, 0.4955], ["C", 0.0, 0.3333, 0.4955], ["Si", 0.1667, 0.6667, 0.4525], ["Si", 0.3333, 0.0, 0.4525], ["Si", 0.1667, 0.1667, 0.4525], ["Si", 0.3333, 0.5, 0.4525], ["Si", 0.5, 0.8333, 0.4525], ["Si", 0.5, 0.3333, 0.4525], ["Si", 0.6667, 0.6667, 0.4525], ["Si", 0.8333, 0.0, 0.4525], ["Si", 0.6667, 0.1667, 0.4525], ["Si", 0.8333, 0.5, 0.4525], ["Si", 0.0, 0.8333, 0.4525], ["Si", 0.0, 0.3333, 0.4525], ["C", 1.0, 0.5, 0.4383], ["C", 0.1667, 0.8333, 0.4383], ["C", 0.0, 0.0, 0.4383], ["C", 0.1667, 0.3333, 0.4383], ["C", 0.3333, 0.6667, 0.4383], ["C", 0.3333, 0.1667, 0.4383], ["C", 0.5, 0.5, 0.4383], ["C", 0.6667, 0.8333, 0.4383], ["C", 0.5, 1.0, 0.4383], ["C", 0.6667, 0.3333, 0.4383], ["C", 0.8333, 0.6667, 0.4383], ["C", 0.8333, 0.1667, 0.4383], ["Si", 1.0, 0.5, 0.3951], ["Si", 0.1667, 0.8333, 0.3951], ["Si", 0.0, 0.0, 0.3951], ["Si", 0.1667, 0.3333, 0.3951], ["Si", 0.3333, 0.6667, 0.3951], ["Si", 0.3333, 0.1667, 0.3951], ["Si", 0.5, 0.5, 0.3951], ["Si", 0.6667, 0.8333, 0.3951], ["Si", 0.5, 1.0, 0.3951], ["Si", 0.6667, 0.3333, 0.3951], ["Si", 0.8333, 0.6667, 0.3951], ["Si", 0.8333, 0.1667, 0.3951], ["C", 0.1667, 0.6667, 0.3807], ["C", 0.3333, 0.0, 0.3807], ["C", 0.1667, 0.1667, 0.3807], ["C", 0.3333, 0.5, 0.3807], ["C", 0.5, 0.8333, 0.3807], ["C", 0.5, 0.3333, 0.3807], ["C", 0.6667, 0.6667, 0.3807], ["C", 0.8333, 0.0, 0.3807], ["C", 0.6667, 0.1667, 0.3807], ["C", 0.8333, 0.5, 0.3807], ["C", 0.0, 0.8333, 0.3807], ["C", 0.0, 0.3333, 0.3807], ["H", 0.1667, 0.6667, 0.3564], ["H", 0.3333, 0.0, 0.3564], ["H", 0.1667, 0.1667, 0.3564], ["H", 0.3333, 0.5, 0.3564], ["H", 0.5, 0.8333, 0.3564], ["H", 0.5, 0.3333, 0.3564], ["H", 0.6667, 0.6667, 0.3564], ["H", 0.8333, 0.0, 0.3564], ["H", 0.6667, 0.1667, 0.3564], ["H", 0.8333, 0.5, 0.3564], ["H", 0.0, 0.8333, 0.3564], ["H", 0.0, 0.3333, 0.3564], ["Si", 0.0005, 0.4969, 0.0022], ["Si", 0.1668, 0.8351, 0.9997], ["Si", 0.9931, 0.9966, 0.9973], ["Si", 0.1633, 0.3336, 0.0008], ["Si", 0.3318, 0.6666, 0.0028], ["Si", 0.3323, 0.1647, 0.9997], ["Si", 0.4965, 0.4995, 0.9995], ["Si", 0.6636, 0.8306, 0.0], ["Si", 0.4985, 0.9955, 0.9994], ["Si", 0.6648, 0.3347, 0.9985], ["Si", 0.8348, 0.6662, 0.9992], ["Si", 0.83, 0.1642, 0.9993], ["C", 0.1654, 0.6678, 0.0148], ["C", 0.334, 0.9996, 0.0142], ["C", 0.1636, 0.1646, 0.0123], ["C", 0.3304, 0.4991, 0.015], ["C", 0.4994, 0.832, 0.0149], ["C", 0.4977, 0.3324, 0.0138], ["C", 0.6666, 0.6654, 0.0136], ["C", 0.8298, 0.9973, 0.0139], ["C", 0.6634, 0.1658, 0.0129], ["C", 0.8332, 0.499, 0.0139], ["C", 0.9997, 0.8343, 0.0133], ["C", 0.997, 0.3298, 0.0154], ["Si", 0.1663, 0.6672, 0.0578], ["Si", 0.3338, 0.0002, 0.0572], ["Si", 0.1657, 0.1659, 0.0566], ["Si", 0.3328, 0.4995, 0.0577], ["Si", 0.5004, 0.8335, 0.0577], ["Si", 0.4996, 0.3329, 0.0569], ["Si", 0.667, 0.6666, 0.0569], ["Si", 0.8328, 0.9992, 0.0569], ["Si", 0.6657, 0.1665, 0.0566], ["Si", 0.833, 0.4996, 0.0571], ["Si", 0.9998, 0.8338, 0.0567], ["Si", 0.9992, 0.3322, 0.0577], ["C", 0.1667, 0.5, 0.0716], ["C", 0.3333, 0.8333, 0.0716], ["C", 0.1667, 1.0, 0.0716], ["C", 0.3333, 0.3333, 0.0716], ["C", 0.5, 0.6667, 0.0716], ["C", 0.5, 0.1667, 0.0716], ["C", 0.6667, 0.5, 0.0716], ["C", 0.8333, 0.8333, 0.0716], ["C", 0.6667, 1.0, 0.0716], ["C", 0.8333, 0.3333, 0.0716], ["C", 0.0, 0.6667, 0.0716], ["C", 0.0, 0.1667, 0.0716], ["Si", 0.1667, 0.5, 0.1148], ["Si", 0.3333, 0.8333, 0.1148], ["Si", 0.1667, 1.0, 0.1148], ["Si", 0.3333, 0.3333, 0.1148], ["Si", 0.5, 0.6667, 0.1148], ["Si", 0.5, 0.1667, 0.1148], ["Si", 0.6667, 0.5, 0.1148], ["Si", 0.8333, 0.8333, 0.1148], ["Si", 0.6667, 1.0, 0.1148], ["Si", 0.8333, 0.3333, 0.1148], ["Si", 0.0, 0.6667, 0.1148], ["Si", 0.0, 0.1667, 0.1148], ["C", 0.1667, 0.6667, 0.1292], ["C", 0.3333, 0.0, 0.1292], ["C", 0.1667, 0.1667, 0.1292], ["C", 0.3333, 0.5, 0.1292], ["C", 0.5, 0.8333, 0.1292], ["C", 0.5, 0.3333, 0.1292], ["C", 0.6667, 0.6667, 0.1292], ["C", 0.8333, 0.0, 0.1292], ["C", 0.6667, 0.1667, 0.1292], ["C", 0.8333, 0.5, 0.1292], ["C", 0.0, 0.8333, 0.1292], ["C", 0.0, 0.3333, 0.1292], ["Si", 0.1667, 0.6667, 0.1722], ["Si", 0.3333, 0.0, 0.1722], ["Si", 0.1667, 0.1667, 0.1722], ["Si", 0.3333, 0.5, 0.1722], ["Si", 0.5, 0.8333, 0.1722], ["Si", 0.5, 0.3333, 0.1722], ["Si", 0.6667, 0.6667, 0.1722], ["Si", 0.8333, 0.0, 0.1722], ["Si", 0.6667, 0.1667, 0.1722], ["Si", 0.8333, 0.5, 0.1722], ["Si", 0.0, 0.8333, 0.1722], ["Si", 0.0, 0.3333, 0.1722], ["C", 1.0, 0.5, 0.1864], ["C", 0.1667, 0.8333, 0.1864], ["C", 0.0, 0.0, 0.1864], ["C", 0.1667, 0.3333, 0.1864], ["C", 0.3333, 0.6667, 0.1864], ["C", 0.3333, 0.1667, 0.1864], ["C", 0.5, 0.5, 0.1864], ["C", 0.6667, 0.8333, 0.1864], ["C", 0.5, 1.0, 0.1864], ["C", 0.6667, 0.3333, 0.1864], ["C", 0.8333, 0.6667, 0.1864], ["C", 0.8333, 0.1667, 0.1864], ["Si", 1.0, 0.5, 0.2296], ["Si", 0.1667, 0.8333, 0.2296], ["Si", 0.0, 0.0, 0.2296], ["Si", 0.1667, 0.3333, 0.2296], ["Si", 0.3333, 0.6667, 0.2296], ["Si", 0.3333, 0.1667, 0.2296], ["Si", 0.5, 0.5, 0.2296], ["Si", 0.6667, 0.8333, 0.2296], ["Si", 0.5, 1.0, 0.2296], ["Si", 0.6667, 0.3333, 0.2296], ["Si", 0.8333, 0.6667, 0.2296], ["Si", 0.8333, 0.1667, 0.2296], ["C", 0.1667, 0.6667, 0.244], ["C", 0.3333, 0.0, 0.244], ["C", 0.1667, 0.1667, 0.244], ["C", 0.3333, 0.5, 0.244], ["C", 0.5, 0.8333, 0.244], ["C", 0.5, 0.3333, 0.244], ["C", 0.6667, 0.6667, 0.244], ["C", 0.8333, 0.0, 0.244], ["C", 0.6667, 0.1667, 0.244], ["C", 0.8333, 0.5, 0.244], ["C", 0.0, 0.8333, 0.244], ["C", 0.0, 0.3333, 0.244], ["H", 0.1667, 0.6667, 0.2684], ["H", 0.3333, 0.0, 0.2684], ["H", 0.1667, 0.1667, 0.2684], ["H", 0.3333, 0.5, 0.2684], ["H", 0.5, 0.8333, 0.2684], ["H", 0.5, 0.3333, 0.2684], ["H", 0.6667, 0.6667, 0.2684], ["H", 0.8333, 0.0, 0.2684], ["H", 0.6667, 0.1667, 0.2684], ["H", 0.8333, 0.5, 0.2684], ["H", 0.0, 0.8333, 0.2684], ["H", 0.0, 0.3333, 0.2684], ["O", 0.1433, 0.3745, 0.9057], ["O", 0.4837, 0.4989, 0.9631], ["O", 0.0895, 0.5995, 0.914], ["O", 0.6755, 0.8551, 0.6607], ["Y", 0.6707, 0.5887, 0.7001], ["O", 0.402, 0.3842, 0.885], ["O", 0.6465, 0.822, 0.962], ["Ta", 0.5244, 0.8456, 0.6849], ["O", 0.9265, 0.3394, 0.7732], ["O", 0.5406, 0.716, 0.7125], ["Y", 0.8166, 0.7957, 0.9248], ["O", 0.4934, 0.9897, 0.6608], ["O", 0.4188, 0.8747, 0.8338], ["O", 0.161, 0.3176, 0.6621], ["O", 0.4253, 0.8583, 0.7715], ["O", 0.909, 0.277, 0.8387], ["O", 0.3939, 0.8799, 0.909], ["Ta", 0.0558, 0.6455, 0.8715], ["O", 0.2147, 0.9782, 0.9001], ["O", 0.686, 0.535, 0.9065], ["O", 0.5583, 0.9806, 0.7152], ["Y", 0.6185, 0.8537, 0.8449], ["O", 0.6305, 0.8306, 0.9029], ["O", 0.4494, 0.389, 0.8137], ["O", 0.0179, 0.4963, 0.9647], ["O", 0.1185, 0.1104, 0.7126], ["O", 0.6545, 0.3264, 0.664], ["O", 0.4842, 0.1573, 0.9134], ["O", 0.4846, 0.9676, 0.9615], ["O", 0.7601, 0.046, 0.7948], ["Ta", 0.008, 0.6342, 0.6957], ["O", 0.8899, 0.867, 0.7716], ["O", 0.8331, 0.0331, 0.7204], ["O", 0.3657, 0.6138, 0.9138], ["O", 0.1565, 0.8266, 0.6621], ["Ta", 0.9402, 0.1982, 0.8042], ["O", 0.0349, 0.8186, 0.7121], ["O", 0.1988, 0.5911, 0.8619], ["O", 0.8451, 0.6639, 0.6638], ["Y", 0.3239, 0.4645, 0.6945], ["Y", 0.9699, 0.1629, 0.9288], ["O", 0.655, 0.063, 0.8655], ["Y", 0.532, 0.1913, 0.7029], ["O", 0.7604, 0.5422, 0.8068], ["O", 0.0262, 0.0895, 0.8206], ["O", 0.3504, 0.6809, 0.6641], ["O", 0.1841, 0.851, 0.9624], ["O", 0.2037, 0.3566, 0.8404], ["Ta", 0.7535, 0.713, 0.7942], ["O", 0.1566, 0.3463, 0.9628], ["O", 0.596, 0.7438, 0.7941], ["O", 0.1332, 0.7961, 0.8432], ["Ta", 0.1791, 0.513, 0.9371], ["O", 0.8745, 0.4896, 0.8611], ["O", 0.791, 0.7786, 0.8372], ["O", 0.8329, 0.5184, 0.7148], ["O", 0.129, 0.2962, 0.782], ["Y", 0.8499, 0.4997, 0.9315], ["O", 0.2699, 0.1051, 0.8433], ["Y", 0.6258, 0.5003, 0.8564], ["O", 0.6683, 0.3535, 0.9615], ["O", 0.0616, 0.3293, 0.7168], ["Ta", 0.4962, 0.8068, 0.9319], ["O", 0.6794, 0.5884, 0.7545], ["O", 0.9759, 0.9917, 0.9599], ["O", 0.3301, 0.6678, 0.9644], ["Ta", 0.2855, 0.7888, 0.8004], ["Ta", 0.1724, 0.9949, 0.6874], ["O", 0.4682, 0.381, 0.7106], ["Y", 0.4203, 0.0439, 0.867], ["O", 0.8444, 0.6674, 0.9619], ["Ta", 0.1331, 0.4502, 0.7562], ["Y", 0.114, 0.9752, 0.7563], ["Y", 0.4901, 0.3599, 0.9294], ["Ta", 0.9724, 0.1539, 0.6943], ["O", 0.0114, 0.5186, 0.6625], ["O", 0.8393, 0.296, 0.9071], ["O", 0.5979, 0.2811, 0.7498], ["Y", 0.0349, 0.9363, 0.8612], ["O", 0.3073, 0.0289, 0.7171], ["O", 0.2782, 0.1706, 0.7776], ["O", 0.3217, 0.1409, 0.6612], ["O", 0.8519, 0.1667, 0.6625], ["O", 0.5073, 0.5265, 0.6616], ["Ta", 0.3061, 0.4879, 0.8719], ["Y", 0.4602, 0.3827, 0.7606], ["O", 0.0081, 0.0113, 0.6622], ["O", 0.1859, 0.5887, 0.7885], ["Y", 0.6368, 0.9036, 0.7554], ["O", 0.1682, 0.8526, 0.7845], ["O", 0.9589, 0.7362, 0.8932], ["Y", 0.795, 0.4474, 0.7648], ["O", 0.9309, 0.9937, 0.8962], ["O", 0.6018, 0.2785, 0.8576], ["O", 0.1092, 0.5925, 0.7255], ["Ta", 0.2582, 0.2351, 0.8172], ["O", 0.8328, 0.1635, 0.9629], ["Ta", 0.3255, 0.997, 0.9339], ["O", 0.3178, 0.486, 0.745], ["O", 0.486, 0.6234, 0.8547], ["O", 0.3361, 0.155, 0.9616], ["Ta", 0.7686, 0.2656, 0.8679]]}, "definitions": "The barrier for holes is the channel's valence edge less the insulator's, and that for electrons is the insulator's conduction edge less the channel's. By our own rule, the glass's valence edge passes over one filled level for every 20 anions, which in oxides usually puts it 0.2 to 0.7 eV under the highest, and with nitrogen can put it further. Its conduction edge passes over up to as many empty levels that are spread over fewer than ten atoms.", "run_times": ["r²SCAN and HSE06 on the channel's crystal (8 atoms): 8 s on 16 vCPUs (Intel Xeon).", "melt, quench and vibrations of the glass with PET-MAD, 6 runs (96 atoms): 1,339 to 1,531 s each on 4 vCPUs (AMD EPYC).", "r²SCAN relaxation of the glass in the DFT code, 6 runs (96 atoms): 94 to 526 s each on 16 vCPUs (AMD EPYC, Intel Xeon).", "levels of the glass in the DFT code, once with HSE06 and twice with dielectric-dependent PBE0, 6 runs (96 atoms): 187 to 313 s each on 16 vCPUs (AMD EPYC, Intel Xeon).", "melt and quench of the insulator on the channel with PET-MAD, 10 runs (270 atoms): 645 to 1,367 s each on 16 vCPUs (AMD EPYC, Intel Xeon).", "r²SCAN relaxation of the stack in the DFT code, 10 runs (366 atoms): 173 to 616 s each on 16 vCPUs (AMD EPYC, Intel Xeon)."]}